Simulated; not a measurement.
{"formula": "Sr2IrPt3Si4", "space_group": "P-4m2", "property": "Mössbauer parameters", "of": {"nucleus": "193Ir"}, "method": {"name": "r²SCAN", "program": "dft", "known_error": "These runs use's own PAW data, which differ from the ground state's."}, "notes": ["Spin–orbit coupling is left out, which can move the gradients at and beside Ir and Pt. In our tests it moved some heavy elements' by next to nothing, and Bi's in Bi₂Se₃ by over half."], "structure": {"cell": {"a": 4.184, "c": 10.26}, "sites": [["Sr", "2g", 0, 0.5, 0.2554], ["Ir", "1a", 0, 0, 0], ["Pt", "1b", 0.5, 0.5, 0], ["Pt", "2g", 0, 0.5, 0.6244], ["Si", "1c", 0.5, 0.5, 0.5], ["Si", "1d", 0, 0, 0.5], ["Si", "2g", 0, 0.5, 0.8709]], "relaxed_in": "r²SCAN", "starting_structure": "a calculated one from the Alexandria database"}, "values": {"sites": {"Ir": {"isomer_shift_mm_per_s": -0.24, "quadrupole_splitting_mm_per_s": -0.91, "Vzz_1e21_V_per_m2": -5.87, "asymmetry": 0, "Vzz_axis": "along c"}}}, "ground_state": {"method": "r²SCAN", "program": "dft", "energy_above_hull_meV_per_atom": 30, "magnetic_order": "none"}, "notes_on_the_results": {"notes": ["The parameters are for atoms at rest. Velocities are for the γ ray of 73 keV. The splitting has the sign of eQVzz, for the ground level's tabulated quadrupole moment Q of +751 mb (Stone, IAEA, INDC(NDS)-0833, 2021).", "By Löwdin's projections in the DFT code, Ir's d orbitals hold 8.08 electrons, and dxy + dx²−y² − (dxz + dyz)/2 − dz² is −0.20, with z along the axis of Vzz. These counts move charge from anions to cations, so they compare only between sites with like neighbours, and to about 0.03 electron. A positive imbalance makes Vzz more positive, but uneven p orbitals, which aren't counted, often outweigh it.", "The isomer shift is against Ir metal, from the density at the nucleus by a straight line that is fitted to the measured shifts of 7 sites. So few sites make the known error itself unsure, and five of them are complex ions, which we calculated in salts of our own choice."]}, "run_times": {"this_property": ["r²SCAN single point with electric field gradients (10 atoms, 2,250 k-points): 2.8 min on 4 vCPUs (Intel Xeon).", "r²SCAN single point with electric field gradients on a coarser k-mesh as a check (10 atoms, 1,024 k-points): 98 s on 4 vCPUs (Intel Xeon).", "r²SCAN single point (10 atoms, 486 k-points): 30 s on 4 vCPUs (AMD EPYC).", "Together these used 20 vCPU-minutes."]}}